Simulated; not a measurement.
{"formula": "Y3MgIn3Te8", "space_group": "R-3m", "property": "orbital make-up of the electronic states", "method": {"name": "r²SCAN+rVV10, with Löwdin's projections of the states", "program": "our DFT code", "known_error": "In our tests on 61 crystals, our DFT code and VASP agreed within 0.05 eV on a centre and 1 point on a share nine times in ten, but another choice of orbitals often changes a share by 10 to 60% of itself, and typically moves a centre by 0.1 eV, or by 0.3 for an early metal's d and 0.7 for a metal's p."}, "notes": ["Our DFT code projects the states on free atoms' orbitals, made orthogonal by Löwdin's method, and our own script averages over energy, so counts and shares are approximate.", "A shell's centre is the mean energy of the middle 80% of its filled states, over all its element's atoms, and its marks are the means around their 10% and 90% points. Its count includes its share of the bonds, so a formally empty shell has one too.", "Energies are from the Fermi level, and states are counted down to −17 eV. A shell may have gaps between its marks, so its centre is a mean and needn't be a level. Weight in a distant band can pull a mark far out, and the centre too.", "Densities of states are of both spins, and are converged to about 5%, except beside narrow peaks and in dips. Those at the Fermi level are averaged over about 0.1 eV, so beside a steep edge they take in its tail.", "The rest of the states lies in shells that aren't named, such as most elements' outer s, or in no orbital, as between the atoms. Most metals' empty p shells aren't projected on, so their neighbours' counts and shares take in part of that weight.", "The d shell of Y is wide enough to take in part of the neighbours' states, so its weight in the filled states and at the Fermi level can be too high.", "These states are calculated without spin–orbit coupling, which would split In 5p and Te 5p."], "values": {"filled_shells": {"Y 4d": {"electrons_per_atom": 1.9, "centre_eV": null, "lower_mark_eV": null, "upper_mark_eV": -0.5}, "In 5s": {"electrons_per_atom": 1.6, "centre_eV": -3.77, "lower_mark_eV": -6.9, "upper_mark_eV": -0.2}, "In 5p": {"electrons_per_atom": 1.4, "centre_eV": null, "lower_mark_eV": null, "upper_mark_eV": -1.9}, "Te 5s": {"electrons_per_atom": 1.7, "centre_eV": -10.89, "lower_mark_eV": -11.7, "upper_mark_eV": -9.2}, "Te 5p": {"electrons_per_atom": 4.6, "centre_eV": -2.39, "lower_mark_eV": -4.5, "upper_mark_eV": -0.9}}, "states_at_the_fermi_level_per_eV_per_atom": 0.45, "mean_states_per_eV_per_atom_in_ranges_from_the_fermi_level": {"−1.5 to 0 eV": 0.53, "−0.3 to 0 eV": 0.43, "0 to 0.3 eV": 0.3, "0 to 1.5 eV": 0.13}, "shares_at_the_fermi_level_percent": {"Te 5p": 38, "In 5s": 33, "Y 4d": 21, "Te 5s": 3, "In 5p": 1, "the rest": 4}, "states_at_the_fermi_level_per_eV_per_atom_of_its_element": {"Y 4d": 0.46, "In 5s": 0.74, "In 5p": 0.031, "Te 5s": 0.021, "Te 5p": 0.32}}, "structure": {"cell": {"a": 8.65, "c": 22.499}, "sites": [["Y", "9d", 0.5, 0, 0.5], ["Mg", "3b", 0, 0, 0.5], ["In", "9e", 0.5, 0, 0], ["Te", "6c", 0, 0, 0.2467], ["Te", "18h", 0.163, 0.837, 0.577]], "relaxed_in": "r²SCAN+rVV10", "starting_structure": "a calculated one from the Alexandria database"}, "ground_state": {"method": "r²SCAN+rVV10", "program": "our DFT code", "energy_above_hull_meV_per_atom": 114, "magnetic_order": "none"}, "notes_on_the_results": {"notes": ["Part of Y 4d lies far down, among the s bands, which pull its lower mark down to −9.2 eV, and can pull its centre too, which comes out at −2.89 eV, so neither is given as a value.", "Part of In 5p lies far down, among the s bands, which pull its lower mark down to −11.2 eV, and can pull its centre too, which comes out at −4.83 eV, so neither is given as a value.", "Within 1.5 eV of the Fermi level the density of states, per eV and atom and averaged over about 0.1 eV, is highest (0.77) at −0.85 eV. Within 1.5 eV of the Fermi level it is lowest (0.013) at +1.10 eV."]}, "run_times": {"this_property": ["Our DFT code, r²SCAN+rVV10 single point with density of states (15 atoms, 5×5×5 k-mesh, 10×10×10 k-mesh for the density of states): 50 s on 16 vCPUs (Intel Xeon)."]}}